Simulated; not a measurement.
{"formula": "HfCuIn", "space_group": "Cmcm", "property": "relaxed structure and formation energy", "method": {"name": "r²SCAN", "program": "dft", "known_error": "On alloys and other crystals with few anions or none in our tests, it missed measured formation enthalpies by 0.05 eV per atom and volumes by 1.5% on average. Its competing phases and elements may have used any of our builds. Put on one zero, their energies agreed within 0.13 meV per atom in nine of ten, but about one magnetic run in fifty ended in another state."}, "notes": ["A learned potential took the relaxation's first steps, and DFT finished it. No distortion of lower symmetry was looked for, except any that an order of spins or orbitals brings, so the crystal may be unstable against one.", "The values with spin–orbit coupling rest on a further run, with no atom moved. All the others leave it out.", "The hull is built from a list of measured and predicted phases of these elements, in the same method. Most of those were relaxed by a learned potential and then loosely by DFT, which in a few left the potential's cell as it was.", "In our tests the cohesive energies of 22 transition metals missed by 0.4 eV per atom on average, and a compound carries its elements' errors in proportion.", "The states at the Fermi level are averaged over about 0.1 eV.", "The formation energy is relative to hcp Hf, fcc Cu and tetragonal In."], "values": {"formation_energy_eV_per_atom": -0.198, "energy_above_hull_meV_per_atom": 58, "cohesive_energy_eV_per_atom": 4.42, "band_gap_eV": 0.0, "states_at_fermi_level_per_eV_per_atom": 0.42, "unenhanced_sommerfeld_coefficient_mJ_per_K2_per_mol_of_atoms": 1.0, "density_g_per_cm3": 11.06, "volume_Å3_per_atom": 17.86, "magnetic_order": "none", "formation_energy_with_spin_orbit_eV_per_atom": -0.2, "band_gap_with_spin_orbit_eV": 0.0, "states_at_fermi_level_with_spin_orbit_per_eV_per_atom": 0.42, "dimensions_of_bonding": 3, "is_polar": false, "nearest_neighbours_Å": {"Hf–Cu": 2.74, "Cu–In": 2.75}, "neighbours": {"Hf": "4 Cu (2 at 2.74 and 2 at 2.75 Å), 7 In (4 at 3.09, 2 at 3.15 and 1 at 3.32 Å) and 2 Hf at 3.17 Å", "Cu": "4 Hf (2 at 2.74 and 2 at 2.75 Å), 4 In (2 at 2.75 and 2 at 2.76 Å) and 4 Cu at 3.09 Å [distorted cuboctahedron]", "In": "4 Cu (2 at 2.75 and 2 at 2.76 Å), 7 Hf (4 at 3.09, 2 at 3.15 and 1 at 3.32 Å) and 2 In at 3.14 Å"}, "lowest_mixture_of_other_formulas": [{"formula": "Hf2Cu2In", "space_group": "P4_2/mnm", "share_of_atoms": 0.5, "formation_energy_eV_per_atom": -0.283, "structure_is_from": "the Materials Project"}, {"formula": "Cu2HfIn", "space_group": "Fm-3m", "share_of_atoms": 0.267, "formation_energy_eV_per_atom": -0.212, "structure_is_from": "the Materials Project"}, {"formula": "Hf2In5", "space_group": "P4/mbm", "share_of_atoms": 0.233, "formation_energy_eV_per_atom": -0.251, "structure_is_from": "the Materials Project"}], "energy_above_that_mixture_meV_per_atom": 58}, "structure": {"cell": {"a": 4.377, "b": 11.19, "c": 4.375}, "sites": [["Hf", "4c", 0, 0.1024, 0.25], ["Cu", "4c", 0, 0.7507, 0.25], ["In", "4c", 0, 0.3995, 0.25]], "relaxed_in": "r²SCAN", "before_relaxation": {"source": "a guess, made by putting other elements into a known structure and scaling its cell", "space_group": "Cmcm", "cell": {"a": 4.396, "b": 11.264, "c": 4.391}, "sites": [["Hf", "4c", 0, 0.1034, 0.25], ["Cu", "4c", 0, 0.751, 0.25], ["In", "4c", 0, 0.4006, 0.25]]}}, "notes_on_the_results": {"notes": ["Another structure of this formula, one built by analogy with a form of HfCuGa, in space group P6_3/mmc, lies 14 meV per atom above the crystal.", "No lower state came from starting with parallel or opposed spins."]}, "run_times": {"relaxation_and_ground_state": ["The learned potential PET-MAD, first guess at the structure, which DFT may not use (6 atoms): 16 s on 4 vCPUs (Intel Xeon).", "r²SCAN single point, 9 runs (6 atoms): from 10 s (400 k-points, light settings) to 26 s (400 k-points, spin-polarised, light settings) on 4 vCPUs (Intel Xeon), summing to 2.4 min.", "r²SCAN single point, 4 runs (12 atoms, spin-polarised, light settings): from 9 s (200 k-points) to 25 s (240 k-points) on 16 vCPUs, summing to 58 s.", "r²SCAN relaxation (6 atoms, 420 k-points, 5 steps): 6 s on 16 vCPUs (AMD EPYC).", "r²SCAN single point with band energies (6 atoms, 400 k-points, bands at 354 k-points): 8 s on 16 vCPUs (AMD EPYC).", "r²SCAN single point with density of states (6 atoms, 192 k-points, 1,536-point k-mesh for the density of states): 23 s on 4 vCPUs (Intel Xeon).", "r²SCAN+SOC single point with density of states (6 atoms, 192 k-points, 1,536-point k-mesh for the density of states): 15 s on 16 vCPUs (AMD EPYC).", "Together these used 35 vCPU-minutes."]}}